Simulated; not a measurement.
{"formula": "VRhPd", "space_group": "Cmcm", "property": "Bader charges", "method": {"name": "r²SCAN, with Bader's analysis of the density", "program": "our DFT code", "known_error": "In our tests on over 100 crystals, our DFT code's and VASP's mean charges of an element differed by 0.01 e in the median, and by about 0.3 e at most, in perchlorates, where our DFT code's match a calculation with all the electrons."}, "notes": ["A Bader charge is not an oxidation state: in a salt it's usually smaller, and in an alloy it also counts how the atoms share the space.", "Our own script averages the atoms' charges, and gives any maximum of the density on a bond between two like atoms of a non-metal or metalloid to those atoms.", "Electrons between the atoms, as in an electride, count as an atom's unless the density has a maximum there.", "The remaining notes are on the crystal's structure and ground state.", "r²SCAN can give a metal moments that are too large, or that the real one lacks, and can choose the wrong order."], "values": {"mean_charges_e": {"V": 1.17, "Rh": -0.76, "Pd": -0.42}, "mean_basin_volumes_Å3": {"V": 9.8, "Rh": 16.4, "Pd": 15.5}}, "structure": {"cell": {"a": 2.783, "b": 13.829, "c": 4.331}, "sites": [["V", "4c", 0, 0.1034, 0.25], ["Rh", "4c", 0, 0.443, 0.25], ["Pd", "4c", 0, 0.7715, 0.25]], "relaxed_in": "r²SCAN", "starting_structure": "a calculated one from the Alexandria database"}, "ground_state": {"method": "r²SCAN", "program": "our DFT code", "energy_above_hull_meV_per_atom": 34, "magnetic_order": "antiferromagnetic"}, "run_times": {"this_property": ["Our DFT code, r²SCAN single point with Bader charges (12 atoms, 768 k-points, spin-polarised): 40 s on 16 vCPUs (AMD EPYC)."]}}